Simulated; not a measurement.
{"formula": "Sc2Zr5O13", "space_group": "R3", "property": "spin–orbit splittings at the band edges", "method": {"name": "r²SCAN with spin–orbit coupling", "program": "dft", "known_error": "In our tests on 11 semiconductors with no atom heavier than tellurium, r²SCAN's split-off energies were typically 5% under the measured ones (in Carrier and Wei, arXiv:cond-mat/0403409), while its gaps are usually too narrow, and its spin splittings have had only one test against measurement (Sakano et al., arXiv:1205.3005)."}, "notes": ["The bands, and so the gap, were made self-consistent with spin–orbit coupling, with no atom moved.", "Coordinates of k are in the reciprocal axes of the conventional cell.", "The remaining notes are on the crystal's structure and ground state.", "The gap in r²SCAN is typically 20 to 30% too narrow, by our tests."], "structure": {"cell": {"a": 9.57, "c": 17.37}, "sites": [["Sc", "3a", 0, 0, 0], ["Sc", "9b", 0.0394, 0.2648, 0.6652], ["Zr", "3a", 0, 0, 0.4978], ["Zr", "9b", 0.0356, 0.2266, 0.1703], ["Zr", "9b", 0.1041, 0.705, 0.9905], ["Zr", "9b", 0.1473, 0.7061, 0.4848], ["O", "3a", 0, 0, 0.1358], ["O", "3a", 0, 0, 0.8488], ["O", "9b", 0.0168, 0.8189, 0.4358], ["O", "9b", 0.0245, 0.1953, 0.2945], ["O", "9b", 0.0386, 0.2509, 0.791], ["O", "9b", 0.0728, 0.2387, 0.045], ["O", "9b", 0.1173, 0.7013, 0.8643], ["O", "9b", 0.1468, 0.4659, 0.2189], ["O", "9b", 0.1572, 0.6925, 0.3604], ["O", "9b", 0.1671, 0.7324, 0.6123]], "relaxed_in": "r²SCAN", "starting_structure": "a calculated one from the Materials Project"}, "values": {"r²SCAN_gap_without_the_coupling_eV": 4.31, "r²SCAN_gap_with_the_coupling_eV": 4.31, "valence_top_at": "zone-boundary point k = (0, 0, 1.5)", "conduction_bottom_at": "zone-boundary point k = (0.5, 0, 0.5)", "valence_spin_splitting_meV": 0, "valence_spin_splitting_coefficient_α_eV_Å": "under 0.05", "conduction_spin_splitting_meV": 0, "conduction_spin_splitting_coefficient_α_eV_Å": "under 0.05"}, "ground_state": {"method": "r²SCAN", "program": "dft", "energy_above_hull_meV_per_atom": 38, "magnetic_order": "none"}, "notes_on_the_results": {"notes": ["Without the coupling, neither edge is a threefold level that lies clear of the other bands, so no split-off energy is given.", "Spins at the valence edge: the band's two branches lie within 1 meV of each other. Near the zone-boundary point k = (0, 0, 1.5) they have no splitting that is linear in k, or one with a coefficient under 0.05 eV Å.", "Spins at the conduction edge: the band's two branches lie within 1 meV of each other. Near the zone-boundary point k = (0.5, 0, 0.5) they have no splitting that is linear in k, or one with a coefficient under 0.05 eV Å. The fit gives about 0.018, which is too small to be resolved here."]}, "run_times": {"this_property": ["r²SCAN+SOC single point with band energies (40 atoms, 3×3×3 k-mesh, with a search for the band edges over many further k-points): 2.1 min on 16 vCPUs (AMD EPYC)."]}}